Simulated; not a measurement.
{"formula": "YMnRuP2", "space_group": "I-4m2", "property": "altermagnetism and spin splitting", "method": {"name": "r²SCAN", "program": "dft", "known_error": "Its classing of a given order agreed with a second analysis for all 137 antiferromagnets in our tests, so it is as sure as the calculated order and structure."}, "notes": ["These values belong to the calculated collinear order, which may well not be the real one, and another order would have others.", "In the calculated order, spins are opposed in half of the Mn–Mn pairs at 3.92 Å and in all at 5.54 Å. The real crystal's pattern can be another.", "The remaining notes are on the crystal's structure and ground state.", "r²SCAN can give a metal moments that are too large, or that the real one lacks, and can choose the wrong order."], "caution": "The crystal's structure or ground state is in some doubt; see the notes after the results.", "values": {"is_altermagnet": false, "largest_spin_moment_within_a_sphere_μB": 3.09}, "structure": {"cell": {"a": 3.915, "c": 10.042}, "sites": [["Y", "2a", 0, 0, 0], ["Mn", "2c", 0, 0.5, 0.25], ["Ru", "2d", 0, 0.5, 0.75], ["P", "4e", 0, 0, 0.3838]], "relaxed_in": "r²SCAN", "starting_structure": "a calculated one from the Alexandria database"}, "ground_state": {"method": "r²SCAN", "program": "dft", "energy_above_hull_meV_per_atom": 146, "magnetic_order": "antiferromagnetic"}, "notes_on_the_results": {"notes": ["It isn't an altermagnet, since a translation takes one spin's atoms to the other's, which makes the two spins' bands the same at every k-point. None of the orders that were searched is one.", "The remaining notes are on the crystal's structure and ground state.", "In its magnetic order, a distortion strains the crystal by up to 0.3% and shifts atoms by up to 0.04 Å, which is averaged out in the structure that is given."]}}